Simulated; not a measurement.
{"formula": "Ca2Pd6SiP", "space_group": "Pmmn", "property": "electric field gradients and quadrupole couplings", "method": {"name": "r²SCAN", "program": "dft", "known_error": "In our tests on 74 crystals, 83 quadrupole couplings of various elements lay typically 10% from the measured ones, and within 25% four times in five, though small ones can be far off."}, "notes": ["The gradients are for atoms at rest. Vzz is the tensor's principal value of largest size. A coupling is the size of eQVzz/h, for the isotope's tabulated quadrupole moment Q (Stone, IAEA, INDC(NDS)-0833, 2021). A site's number counts its element's sites in the structure's order."], "caution": "Some of these results are doubtful; see the notes after them.", "values": {"sites": {"Ca": {"Vzz_1e21_V_per_m2": 0.28, "asymmetry": 0.48, "Vzz_axis": "towards a neighbouring Pd", "isotope": "43Ca", "quadrupole_coupling_size_MHz": 0.272, "highest_NQR_line_MHz": 0.057}, "Pd1": {"Vzz_1e21_V_per_m2": null}, "Pd2": {"Vzz_1e21_V_per_m2": null}, "Pd3": {"Vzz_1e21_V_per_m2": null}, "Si": {"Vzz_1e21_V_per_m2": -4.68, "asymmetry": 0.08}, "P": {"Vzz_1e21_V_per_m2": 1.98, "asymmetry": 0.23}}}, "structure": {"origin_choice": 2, "cell": {"a": 5.615, "b": 8.675, "c": 7.661}, "sites": [["Ca", "4e", 0.25, 0.5132, 0.2279], ["Pd", "4e", 0.25, 0.0002, 0.6302], ["Pd", "4f", 0.006, 0.25, 0.499], ["Pd", "4f", 0.0074, 0.25, 0.0192], ["Si", "2a", 0.25, 0.25, 0.7637], ["P", "2b", 0.25, 0.75, 0.7463]], "relaxed_in": "r²SCAN", "starting_structure": "a calculated one from the Alexandria database"}, "ground_state": {"method": "r²SCAN", "program": "dft", "energy_above_hull_meV_per_atom": 96, "magnetic_order": "none"}, "notes_on_the_results": {"notes": ["In 10²¹ V/m², Vzz comes out as −10.3 (asymmetry 0.35) at Pd1, +6.47 (asymmetry 0.75) at Pd2 and −13.5 (asymmetry 0.37) at Pd3. That isn't given as a value, since it's what is left of large parts that cancel, on which our codes have disagreed.", "At Ca, a coarser mesh of k-points changes the gradient by 7%.", "At Si and P, a coarser mesh of k-points may change the gradient by up to a quarter, or by 0.04 × 10²¹ V/m² where it is small."]}, "run_times": {"this_property": ["r²SCAN single point with electric field gradients, 2 runs (20 atoms): 28 s (240 k-points) and 31 s (480 k-points) on 16 vCPUs (Intel Xeon)."]}}